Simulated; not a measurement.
{"title": "Co-reactant's ligand exchange, on α-cristobalite SiO₂(101) with 4.9 single silanols per nm²: first Ta(NMe₂)₅ binds at O–H and loses NMe₂ as HNMe₂; and in this step H₂ replaces the grafted group's NMe₂ with H, releasing HNMe₂", "sort": "co-reactant's ligand exchange", "process": "Steps of this sort occur in a co-reactant's half-cycle of atomic layer deposition. These molecules and this surface are one of many combinations that were calculated for comparison, and need not be a working process.", "equation": "O–Ta(NMe₂)₄* + H₂ → O–TaH(NMe₂)₃* + HNMe₂", "notation": "A star marks what is bound to the surface. The atoms before a grafted atom count the surface's hydrogens that its ligands have taken, and it may be bonded to more. NMe₂ is dimethylamido.", "surface": "α-cristobalite SiO₂(101) with 4.9 single silanols per nm², carrying the product of O–H* + Ta(NMe₂)₅ → O–Ta(NMe₂)₄* + HNMe₂. Its Ta atom is bonded to one O of the face's own", "molecules": ["Ta(NMe₂)₅, pentakis(dimethylamido)tantalum (PDMAT)", "H₂, hydrogen", "HNMe₂, dimethylamine"], "series": [{"series": "on α-cristobalite SiO₂(101) with 4.9 single silanols per nm²: first TaL₅ binds at O–H and loses L as HL; and in this step H₂ replaces the grafted group's L with H, releasing HL", "what_changes": "the ligand L", "here": "NMe₂"}, {"series": "on α-cristobalite SiO₂(101) with 4.9 single silanols per nm²: first Ta(NMe₂)₅ binds at O–H and loses NMe₂ as HNMe₂; and in this step HY replaces the grafted group's NMe₂ with Y, releasing HNMe₂", "what_changes": "the molecule HY", "here": "H₂"}], "method": {"slab": "The slab was cut from the bulk crystal, with two sheets of tetrahedra. Its lowest layers are held at the bulk's places, and their cut bonds are capped with H. Its top was annealed with the learned potential PET-MAD-S 1.6, and r²SCAN+rVV10 then chose among several forms. The cell has r²SCAN+rVV10's own lattice constants. For this record DFT relaxed all but the 40 held atoms of the slab's 148 (TaSi₃₂C₈H₃₉N₄O₆₄), in a periodic cell of 12.86 by 12.86 Å at 99° (1.63 nm²) that is 27.5 Å high. Any DFT that went into making the slab beforehand, as for its lattice constants, was done in our DFT code, another plane-wave PAW code.", "dft": "Plane-wave PAW DFT in VASP 6.6.1, with a cutoff of 500 eV, the Γ point alone, Gaussian smearing of 0.01 eV and a dipole correction. Each gas is one molecule in a box, at the same cutoff. The PAW datasets are VASP's C_GW_new, H_GW, N_GW_new, O_GW_new, Si and Ta_sv_GW, whose projectors are applied in real space on slabs. Structures were converged on r²SCAN+rVV10's own forces, to 0.03 eV/Å unless a doubt says otherwise, by our optimiser, in which a learned potential only chooses the next point. Each energy is then a single point from a fresh start, with its total moment held at a whole number. Where a closed shell on a slab had orbitals that polarise easily, or a narrow gap, a start with opposed moments was tried too, and a triplet if that won, if the gap was narrow or, in r²SCAN+rVV10, if one atom had filled and empty levels close together. A molecule with a small gap was tried at other total moments. Other methods began from r²SCAN+rVV10's moments, and on a slab kept an open shell's total. The lowest state is given, and that search can miss a lower one. The values in HSE06-D3(BJ), rev-vdW-DF2 and RPBE are such single points on r²SCAN+rVV10's structures, and not those methods' own minima or saddles. RPBE has no dispersion term, so can put a state that dispersion binds, as it does a large adsorbed molecule, far too high. Short launches in RPBE start each run, seed its spins, and print the charges of r²SCAN+rVV10's orbitals, which they then hold still. Their energies and forces, of which VASP can warn, aren't used.", "search": "Paths were searched with the potential PET-MAD (PET-MAD-S 1.6, learned from r²SCAN without spin), with D3(BJ) added. From 4 choices of reacting atoms it relaxed 205 poses with the bonds half made, tried to climb from 17 of them to saddles, and drove the bonds from 20 other starts, and found 37 paths, repeats included. A second learned potential made 136 further searches for saddles and relaxed 200 poses of the adsorbed gas. The path that is given began as the second potential's proposal. 8 of the lowest paths were then tried in DFT. The record gives one that runs downhill from the gas if there is one, and otherwise the lowest, preferring those without side reactions. Each saddle has a negative curvature in DFT, and was followed down on both sides. A lower path, or another reaction altogether, may exist. Any barrier between the gas and the path's start wasn't searched for in DFT.", "clusters": "A value “on a cluster” is the slab's in HSE06-D3(BJ), plus the named method's less HSE06-D3(BJ)'s on C2H15N4OTa, which is cut from each structure around the reacting atoms, with H on its 7 cut bonds. A gas is its own cluster. Those runs are PySCF's, all-electron and scalar-relativistic (X2C), with density fitting and no counterpoise correction. The functionals are in x2c-TZVPPall with added diffuse functions, and the VV10 and rVV10 terms are evaluated on densities that were converged without them. Whatever the cluster leaves out, such as most of a molecule's binding by dispersion, stays the hybrid's. As a test of the cut, the change from r²SCAN+rVV10 to HSE06-D3(BJ) in the barrier differs by 0.02 eV between cluster and slab, or 2% of that value. In six other cases, ωB97M-V's values on a cluster lay a mean 0.07 eV (6%) from its values on the whole slab in our DFT code, mostly binding more, and 0.19 eV (25%) for one adsorption.", "zero_point_terms": "They are harmonic, from the vibrations of 16 atoms at and around the reacting bonds, with all the others held. Each is for r²SCAN+rVV10's own states, and needn't suit a method whose value is between others. DFT's are from central differences of 0.03 Å, which soften the turning of an X–H, so that a free H₂'s or HF's reads up to about 200i cm⁻¹. "}, "known_errors": ["This sort of step missed our check against measurements. Against 4 measured apparent activation energies, of silanes with silica's OH and of water with Al–CH₃, with zero-point terms added, r²SCAN+rVV10 was off by 0.27 eV on average (31% of their mean size), and too low in 2. On the same structures the error was 0.26 eV (30%) in HSE06-D3(BJ), 0.28 eV (33%) in rev-vdW-DF2, 0.48 eV (56%) in RPBE. Of 5 differences over 0.3 eV between those cases, r²SCAN+rVV10 had the right sign in 3, and was off by 0.45 eV (55%) on average. One reference was measured in supercritical CO₂, and one is our slope through two measured rates. No barrier of a metal precursor, or on a nitride, was checked. As a rough test of energies, one molecule's ligand exchanges in r²SCAN+rVV10 released this share of a whole cycle's measured heat, which includes the film's condensation: 72% for Al₂O₃. These checks, and any counts of repeated searches, are from calculations in our DFT code, another code. On our DFT code's structures for 81 cases, VASP's barriers and energies differed from that code's by a mean 0.016 eV in r²SCAN+rVV10 (1.4% of their mean size), by 0.009 eV or less in HSE06-D3(BJ) and RPBE (under 1%), and by 0.031 eV in rev-vdW-DF2 (3%). In the 38 quickest of 64 cases that were repeated whole, r²SCAN+rVV10's values differed by a median 0.013 eV (1%). But three of those searches ended with another path or site, and had values up to fourfold, or 1.5 eV, apart.", "In 97 random steps of this kind, searched with one potential, a second search with twice the tries found a path more than 0.1 eV lower, or one with no barrier, in 16, where barriers averaged 0.9 eV. Three slower ones hadn't ended, and neither search can find a mechanism that wasn't among its routes.", "In our DFT code, a finer k-mesh moved barriers and reaction energies by under 0.01 eV on average (under 1%), and by 0.17 eV at most.", "Energies are electronic ones, extrapolated to no smearing, with no zero-point, thermal or entropy terms and no spin–orbit coupling. They hold for this slab and coverage, and the slab's size wasn't varied for this case."], "reacting_bonds": {"site_and_mechanism": "at the grafted Ta, with the molecule's hydrogen going straight to the NMe₂", "bonds_to_form": ["H150–N123", "Ta112–H149"], "bonds_to_break": ["H149–H150"], "bonds_free_to_break_or_stay": ["Ta112–N123"]}, "outcome": "One saddle was found on the path. The path's largest rise is from the path's end to the products apart.", "values": [{"quantity": "barrier", "definition": "The energy of the saddle less that of the adsorbed complex. The path itself starts 0.07 eV above the latter, and no barrier between those two was calculated.", "eV": {"r²SCAN+rVV10": 0.9, "HSE06-D3(BJ)": 0.94, "rev-vdW-DF2": 0.96, "RPBE": 1.01, "ωB97M-V on a cluster": 1.03}, "agreement": "The slab's 3 methods with dispersion span 0.06 eV, or 7% of r²SCAN+rVV10's value.", "zero_point_term_to_add_eV": {"r²SCAN+rVV10": 0.07}}, {"quantity": "saddle's energy from the gas", "definition": "The energy of the saddle less that of the reactants apart. It's negative where the saddle lies below the gas's level.", "eV": {"r²SCAN+rVV10": 0.84, "HSE06-D3(BJ)": 0.87, "rev-vdW-DF2": 0.9, "RPBE": 1.07, "ωB97M-V on a cluster": 0.96}, "agreement": "The slab's 3 methods with dispersion agree on the sign, and span 0.06 eV, or 7% of r²SCAN+rVV10's value. RPBE, without dispersion, has the same sign as r²SCAN+rVV10.", "zero_point_term_to_add_eV": {"r²SCAN+rVV10": 0.11}}, {"quantity": "reverse barrier", "definition": "The energy of the saddle less that of the path's end.", "eV": {"r²SCAN+rVV10": 1.07, "HSE06-D3(BJ)": 1.12, "rev-vdW-DF2": 1.02, "RPBE": 0.93, "ωB97M-V on a cluster": 1.31}, "agreement": "The slab's 3 methods with dispersion span 0.10 eV, or 9% of r²SCAN+rVV10's value.", "zero_point_term_to_add_eV": {"r²SCAN+rVV10": -0.18}}, {"quantity": "largest rise", "definition": "Each method's own largest rise from one state to a later one, between the reactants and the products, among the states that it calculated. In r²SCAN+rVV10 it's from the path's end to the products apart.", "eV": {"r²SCAN+rVV10": 1.08, "HSE06-D3(BJ)": 0.94, "rev-vdW-DF2": 1.0, "RPBE": 1.07, "ωB97M-V on a cluster": 1.03}, "agreement": "The slab's 3 methods with dispersion span 0.14 eV, or 13% of r²SCAN+rVV10's value.", "zero_point_term_to_add_eV": {"r²SCAN+rVV10": -0.09}}, {"quantity": "adsorption energy", "definition": "The energy of the adsorbed complex less that of the reactants apart. It's negative where the gas binds, before it reacts. Only places near the reacting sites were searched.", "eV": {"r²SCAN+rVV10": -0.05, "HSE06-D3(BJ)": -0.07, "rev-vdW-DF2": -0.06, "RPBE": 0.05, "ωB97M-V on a cluster": -0.07}, "agreement": "The slab's 3 methods with dispersion agree on the sign, and span 0.02 eV. RPBE, without dispersion, has the opposite sign to r²SCAN+rVV10.", "zero_point_term_to_add_eV": {"r²SCAN+rVV10": 0.04}}, {"quantity": "reaction energy", "definition": "The energy of the products apart less that of the reactants apart. It's negative where the step releases energy. The surface after was relaxed from this path's end, and may not be in its lowest form.", "eV": {"r²SCAN+rVV10": 0.85, "HSE06-D3(BJ)": 0.65, "rev-vdW-DF2": 0.88, "RPBE": 0.09, "ωB97M-V on a cluster": 0.67}, "agreement": "The slab's 3 methods with dispersion agree on the sign, and span 0.23 eV, or 27% of r²SCAN+rVV10's value. RPBE, without dispersion, has the same sign as r²SCAN+rVV10.", "zero_point_term_to_add_eV": {"r²SCAN+rVV10": 0.2}}, {"quantity": "reaction energy to the lowest product found", "definition": "The same equation's energy, to the lowest product of a separate search over sites and conformers, which a learned potential proposed and DFT relaxed. No path to that product was calculated. This case's series take this value. Its route or site, before it relaxed: at the grafted Ta, with the molecule's hydrogen going straight to the NMe₂. In it Ta112 is bonded to H149, O105, N123, N132 and N114; H149 is bonded to Ta112.", "eV": {"r²SCAN+rVV10": 0.64, "HSE06-D3(BJ)": 0.4, "rev-vdW-DF2": 0.64, "RPBE": -0.21}, "agreement": "The slab's 3 methods with dispersion agree on the sign, and span 0.24 eV, or 38% of r²SCAN+rVV10's value. RPBE, without dispersion, has the opposite sign to r²SCAN+rVV10."}, {"quantity": "reaction energy before anything leaves", "definition": "The energy of the path's end less that of the reactants apart.", "eV": {"r²SCAN+rVV10": -0.23, "HSE06-D3(BJ)": -0.25, "rev-vdW-DF2": -0.12, "RPBE": 0.13, "ωB97M-V on a cluster": -0.34}, "agreement": "The slab's 3 methods with dispersion agree on the sign, and span 0.13 eV, or 57% of r²SCAN+rVV10's value. RPBE, without dispersion, has the opposite sign to r²SCAN+rVV10.", "zero_point_term_to_add_eV": {"r²SCAN+rVV10": 0.29}}, {"quantity": "desorption energy of what leaves", "definition": "The energy of the products apart less that of the path's end. It includes the surface's relaxation afterwards, and no barrier to it was searched for.", "eV": {"r²SCAN+rVV10": 1.08, "HSE06-D3(BJ)": 0.9, "rev-vdW-DF2": 1.0, "RPBE": -0.04, "ωB97M-V on a cluster": 1.01}, "agreement": "The slab's 3 methods with dispersion agree on the sign, and span 0.18 eV, or 17% of r²SCAN+rVV10's value. RPBE, without dispersion, has the opposite sign to r²SCAN+rVV10.", "zero_point_term_to_add_eV": {"r²SCAN+rVV10": -0.09}}], "rate_constants": {"about": "log₁₀ of rates in s⁻¹ over one saddle at one site, by harmonic transition-state theory. Each takes its method's energies, and r²SCAN+rVV10's quantum vibrations of the atoms that the zero-point terms cover, with those under 50 cm⁻¹ raised to that. The spread is that of the methods with dispersion. It isn't the whole error, since tunnelling, other paths, anharmonic motion and the other atoms' entropy are left out. None is given where a barrier is too low for the theory, or from a molecule that the method binds by under 3kT. They haven't been checked against measurements, and aren't rates of growth or etching.", "tables": [{"of": "From the gas over the saddle. It's for a free site and an ideal gas at 1 Torr, and holds while adsorbed molecules mostly desorb again. None is given where they would mostly fill the site.", "rates": [{"celsius": 100, "log10_per_second": {"r²SCAN+rVV10": -8.4, "HSE06-D3(BJ)": -8.7, "rev-vdW-DF2": -9.2, "RPBE": -11.4, "ωB97M-V on a cluster": -10.0}, "spread_in_decades": 1.6}, {"celsius": 200, "log10_per_second": {"r²SCAN+rVV10": -5.9, "HSE06-D3(BJ)": -6.1, "rev-vdW-DF2": -6.5, "RPBE": -8.3, "ωB97M-V on a cluster": -7.1}, "spread_in_decades": 1.2}, {"celsius": 300, "log10_per_second": {"r²SCAN+rVV10": -4.2, "HSE06-D3(BJ)": -4.4, "rev-vdW-DF2": -4.7, "RPBE": -6.2, "ωB97M-V on a cluster": -5.3}, "spread_in_decades": 1.1}, {"celsius": 400, "log10_per_second": {"r²SCAN+rVV10": -3.1, "HSE06-D3(BJ)": -3.2, "rev-vdW-DF2": -3.5, "RPBE": -4.7, "ωB97M-V on a cluster": -3.9}, "spread_in_decades": 0.8}]}, {"of": "Backwards from the path's end over the saddle. The molecule can desorb instead, so this doesn't rank gases by how readily they react.", "rates": [{"celsius": 100, "log10_per_second": {"r²SCAN+rVV10": 0.9, "HSE06-D3(BJ)": 0.3, "rev-vdW-DF2": 1.6, "RPBE": null, "ωB97M-V on a cluster": -2.3}, "spread_in_decades": 3.9}, {"celsius": 200, "log10_per_second": {"r²SCAN+rVV10": 3.5, "HSE06-D3(BJ)": 3.1, "rev-vdW-DF2": 4.1, "RPBE": null, "ωB97M-V on a cluster": 1.0}, "spread_in_decades": 3.1}, {"celsius": 300, "log10_per_second": {"r²SCAN+rVV10": 5.3, "HSE06-D3(BJ)": 4.9, "rev-vdW-DF2": 5.7, "RPBE": null, "ωB97M-V on a cluster": 3.2}, "spread_in_decades": 2.5}, {"celsius": 400, "log10_per_second": {"r²SCAN+rVV10": 6.5, "HSE06-D3(BJ)": 6.2, "rev-vdW-DF2": 6.9, "RPBE": null, "ωB97M-V on a cluster": 4.7}, "spread_in_decades": 2.2}]}]}, "notes": ["HSE06-D3(BJ)'s exact exchange is on VASP's coarser grid (PRECFOCK = Fast). "], "states": {"about": "All of these are r²SCAN+rVV10's, unless a key names another method. An atom's number is its place in the cell, and a bonded neighbour is any atom within about 1.3 times the sum of the covalent radii, which at a saddle can be a mere contact. Energies count from the surface before the step, with any arriving gas far away. An imaginary wavenumber is from DFT's curvature along a direction that the optimiser's model gave, so its size is roughly a lower limit. Stiff vibrations are the harmonic ones above 1300 cm⁻¹, of the atoms around the reacting bonds alone. A slab's gap and edges are those of the whole thin slab at its k-points, surface states and underside included, so they aren't the material's own. Where a molecule has no bound empty level, its LUMO is a state of its box. The dipole is the whole cell's, and is positive where its positive end is on top. Bader's charges are from VASP's smooth valence density, in basins that critic2 found, and in tests lay up to 0.23 e from those of our DFT code (about 6% of Si's, and 10% of H's). ", "in_order": [{"state": "the surface before the step", "is": "a minimum", "lengths_Å": {"Ta112–N123": 1.98}, "bonded_neighbours_Å": {"Ta112": "N132 1.95, N123 1.98, N141 2.03, N114 2.07, O105 2.02", "N123": "C124 1.46, C122 1.46, Ta112 1.98"}, "bader_charges_e": {"Ta112": 2.62, "N123": -1.27}, "gap_eV": {"r²SCAN+rVV10": 3.81, "HSE06-D3(BJ)": 4.72}, "band_edges_from_the_vacuum_eV": {"r²SCAN+rVV10": {"highest_filled": -5.08, "lowest_empty": -1.26}, "HSE06-D3(BJ)": {"highest_filled": -5.68, "lowest_empty": -0.96}}, "dipole_e_Å": 0.61}, {"state": "the arriving gas", "is": "a molecule of H₂", "lengths_Å": {"H149–H150": 0.74}, "stiff_vibrations_per_cm": [4388], "bonded_neighbours_Å": {"H149": "H150 0.74", "H150": "H149 0.74"}, "bader_charges_e": {"H149": 0.0, "H150": 0.0}, "homo_lumo_gap_eV": {"r²SCAN+rVV10": 10.86, "HSE06-D3(BJ)": 11.46}}, {"state": "the adsorbed complex", "is": "a minimum off the path, the lowest that was found with the gas whole, which may lie at another site", "energy_eV": -0.05, "lengths_Å": {"H149–H150": 0.75, "H150–N123": 2.7, "H150–H126": 2.4}, "bonded_neighbours_Å": {"N123": "C124 1.46, C122 1.46, Ta112 1.99", "H126": "C122 1.10", "H149": "H150 0.75", "H150": "H149 0.75"}, "bader_charges_e": {"N123": -1.27, "H126": -0.03, "H149": -0.01, "H150": 0.01, "sum over the atoms from the gas": 0.0}, "gap_eV": {"r²SCAN+rVV10": 3.82, "HSE06-D3(BJ)": 4.73}, "dipole_e_Å": 0.59}, {"state": "the path's start", "is": "a minimum", "energy_eV": 0.02, "lengths_Å": {"H150–N123": 5.38, "Ta112–H149": 5.85, "H149–H150": 0.75, "Ta112–N123": 1.99}}, {"state": "the saddle", "is": "a saddle", "energy_eV": 0.84, "lengths_Å": {"H150–N123": 1.4, "Ta112–H149": 2.1, "H149–H150": 0.98, "Ta112–N123": 2.16}, "angles_deg": {"H149–H150–N123": 152, "Ta112–N123–H150": 66, "H150–H149–Ta112": 72, "N123–Ta112–H149": 66}, "imaginary_wavenumber_per_cm": 973, "bonded_neighbours_Å": {"Ta112": "O105 1.98, N132 1.99, N141 2.02, N114 2.05, N123 2.16, H150 2.03, H149 2.10", "N123": "C124 1.46, C122 1.46, Ta112 2.16", "H149": "H150 0.98, Ta112 2.10", "H150": "H149 0.98, Ta112 2.03"}, "bader_charges_e": {"Ta112": 2.65, "N123": -1.24, "H149": -0.38, "H150": 0.27}, "gap_eV": {"r²SCAN+rVV10": 3.05, "HSE06-D3(BJ)": 3.94}, "dipole_e_Å": 0.73}, {"state": "the path's end", "is": "a minimum", "energy_eV": -0.23, "lengths_Å": {"H150–N123": 1.02, "Ta112–H149": 1.88, "H149–H150": 2.36, "Ta112–N123": 2.32}, "bonded_neighbours_Å": {"Ta112": "H149 1.88, O105 1.97, N141 2.01, N114 2.04, N132 2.04, N123 2.32", "N123": "H150 1.02, C124 1.48, C122 1.48, Ta112 2.32", "H149": "Ta112 1.88", "H150": "N123 1.02"}, "bader_charges_e": {"Ta112": 2.63, "N123": -1.19, "H149": -0.54, "H150": 0.46}, "gap_eV": {"r²SCAN+rVV10": 3.59, "HSE06-D3(BJ)": 4.51}, "dipole_e_Å": 0.84}, {"state": "the surface after the step", "is": "a minimum", "lengths_Å": {"Ta112–H149": 1.82}, "stiff_vibrations_per_cm": [1735], "bonded_neighbours_Å": {"Ta112": "H149 1.82, O105 1.93, N141 1.94, N132 1.99, N114 2.03", "H149": "Ta112 1.82"}, "bader_charges_e": {"Ta112": 2.54, "H149": -0.48}, "gap_eV": {"r²SCAN+rVV10": 3.68, "HSE06-D3(BJ)": 4.59}, "band_edges_from_the_vacuum_eV": {"r²SCAN+rVV10": {"highest_filled": -5.24, "lowest_empty": -1.56}, "HSE06-D3(BJ)": {"highest_filled": -5.83, "lowest_empty": -1.24}}, "dipole_e_Å": 0.88}, {"state": "the leaving gas", "is": "a molecule of C₂H₇N", "lengths_Å": {"H150–N123": 1.01}, "bonded_neighbours_Å": {"N123": "H150 1.01, C122 1.45, C124 1.45", "H150": "N123 1.01"}, "bader_charges_e": {"N123": -1.14, "H150": 0.39}, "homo_lumo_gap_eV": {"r²SCAN+rVV10": 5.13, "HSE06-D3(BJ)": 5.61}}]}, "structures": {"about": "Positions in Å of the reacting groups and the atoms that hold them, with the vacuum along +z. The slab is periodic in its plane, so two bonded atoms may be printed a cell apart. The minima and saddles are r²SCAN+rVV10's.", "the path's start": "O105 4.79 11.60 14.28; Ta112 4.40 11.90 16.26; N114 2.72 10.77 16.16; C122 7.38 11.39 15.69; N123 6.24 11.19 16.58; C124 6.67 10.42 17.74; H125 7.12 11.99 14.82; H126 7.78 10.43 15.35; H127 8.19 11.91 16.23; H128 7.12 9.47 17.42; H129 5.83 10.20 18.40; H130 7.44 10.96 18.32; N132 4.28 13.85 16.10; N141 4.10 12.01 18.27; H149 6.49 6.48 15.53; H150 7.05 5.99 15.44", "the saddle": "O105 4.83 11.72 14.28; Ta112 4.44 11.52 16.22; N114 2.62 10.61 16.03; C122 7.56 11.82 15.57; N123 6.56 11.16 16.40; C124 7.22 10.38 17.44; H125 7.10 12.39 14.77; H126 8.26 11.10 15.14; H127 8.15 12.52 16.19; H128 7.98 9.72 17.00; H129 6.49 9.76 17.98; H130 7.72 11.03 18.17; N132 4.06 13.46 16.42; N141 4.36 11.24 18.22; H149 5.03 9.56 15.76; H150 5.84 10.10 15.85", "the path's end": "O105 4.78 11.62 14.21; Ta112 4.34 11.10 16.06; N114 2.42 10.44 15.94; C122 7.48 11.84 15.85; N123 6.61 10.64 15.89; C124 7.16 9.62 16.80; H125 7.10 12.55 15.12; H126 8.50 11.56 15.58; H127 7.49 12.31 16.84; H128 8.18 9.36 16.50; H129 6.53 8.74 16.77; H130 7.18 10.02 17.82; N132 4.15 13.09 16.48; N141 4.55 10.74 18.03; H149 4.56 9.29 15.58; H150 6.63 10.24 14.95"}, "run_times": ["search for the lowest product with the learned potential PET-MAD and D3(BJ), 2 runs (150 to 158 atoms): 917 to 1,082 s each on 16 vCPUs (AMD EPYC).", "first guesses at the step's saddles with the learned potential PET-MAD and D3(BJ), 2 runs (150 to 158 atoms): 374 to 570 s each on 16 vCPUs (Intel Xeon).", "relaxations with a learned potential, and not DFT, 3 runs (140 to 150 atoms): 35 to 40 s each on one shared H100.", "checks of the proposed structures with the learned potential PET-MAD and D3(BJ), 3 runs (150 to 158 atoms): 87 to 326 s each on 8 vCPUs (AMD EPYC, Intel Xeon).", "search for the step's paths with the learned potential PET-MAD and D3(BJ) (150 atoms): 2,758 s on 16 vCPUs (Intel Xeon).", "searches for saddles and their ends with a learned potential, and not DFT, 3 runs (150 atoms): 11 to 113 s each on one shared H100.", "single points of a molecule or a capped cluster in HSE06-D3(BJ), ωB97M-V, r²SCAN+rVV10, in a triple-zeta basis, in PySCF, 7 runs (2 to 23 atoms): 5 to 236 s each on 8 vCPUs (AMD EPYC, Intel Xeon)."]}